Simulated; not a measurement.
{"formula": "BaCdS2", "space_group": "Pnma", "property": "Seebeck coefficient against doping and temperature", "of": {"carriers": "holes"}, "method": {"name": "Boltzmann equation at a constant relaxation time, on r²SCAN's bands with spin–orbit coupling and without rVV10", "program": "The DFT code and BoltzTraP2 26.3.1", "known_error": "In our only tests with gaps over 1 eV in r²SCAN, on three oxides and TiCoSb, whose gaps reach 2.2 eV, it fell short of all 14 measured coefficients, typically by a third. Our checks add no k-points between the lines that a note describes, so a value can occasionally be off by several times what they show, above all where many bands cross near an edge, as in a supercell."}, "notes": ["Each mass is that of one parabolic band with as many holes and the same conductivity or Seebeck coefficient.", "While one sign of carrier conducts, the coefficient depends on how the relaxation time changes with energy, and not on its length. The second set of values has scattering in proportion to the density of states, which in doped crystals missed measurements by more, nearly always falling short, and sometimes had the wrong sign.", "The highest power factor is sought among the dopings of 10¹⁷ to 10²¹ per cm³ that give the coefficient the carriers' own sign, and leave the Fermi level within 0.5 eV of the gap.", "Doping only moves the Fermi level in the static crystal's bands, which is crude at 10²¹ per cm³. Phonon drag and polarons are left out, and whether the crystal can be so doped or so heated isn't calculated.", "The remaining notes are on the crystal's structure and ground state.", "The gap in r²SCAN+rVV10 is typically 20 to 30% too narrow, by our tests."], "caution": "Some of these results are doubtful; see the notes after them.", "structure": {"cell": {"a": 7.244, "b": 4.19, "c": 13.868}, "sites": [["Ba", "4c", 0.1297, 0.25, 0.1419], ["Cd", "4c", 0.3864, 0.25, 0.8915], ["S", "4c", 0.1113, 0.25, 0.7453], ["S", "4c", 0.2327, 0.25, 0.4762]], "relaxed_in": "r²SCAN+rVV10", "starting_structure": "a measured one from the Crystallography Open Database"}, "values": {"net_doping_per_cm3": [1e+18, 1e+19, 1e+20, 1e+21], "seebeck_coefficient_microvolt_per_K": {"300 K": [602, 405, 218, 67], "600 K": [690, 491, 295, 109], "900 K": [728, 529, 331, 136]}, "seebeck_coefficient_with_scattering_by_density_of_states_microvolt_per_K": {"300 K": [532, 336, 158, 44], "600 K": [638, 440, 248, 87], "900 K": [688, 490, 294, 111]}, "seebeck_coefficient_by_axis_microvolt_per_K": {"a": {"300 K": [608, 410, 223, 70], "600 K": [694, 496, 299, 111], "900 K": [729, 530, 332, 135]}, "b": {"300 K": [578, 381, 193, 32], "600 K": [654, 456, 259, 78], "900 K": [710, 512, 316, 146]}, "c": {"300 K": [563, 366, 184, 34], "600 K": [653, 454, 260, 86], "900 K": [721, 522, 327, 167]}}, "conductivity_over_relaxation_time_1e18_per_ohm_m_s": {"300 K": [0.029, 0.29, 2.9, 28], "600 K": [0.028, 0.28, 2.7, 25], "900 K": [0.025, 0.25, 2.5, 22]}, "conductivity_over_relaxation_time_by_axis_1e18_per_ohm_m_s": {"a": {"300 K": [0.073, 0.74, 7.5, 76], "600 K": [0.074, 0.74, 7.4, 70], "900 K": [0.068, 0.68, 6.7, 62]}, "b": {"300 K": [0.0061, 0.061, 0.58, 3.6], "600 K": [0.0046, 0.046, 0.44, 3.0], "900 K": [0.0036, 0.036, 0.35, 2.7]}, "c": {"300 K": [0.0061, 0.06, 0.54, 3.4], "600 K": [0.0043, 0.042, 0.4, 2.8], "900 K": [0.0034, 0.034, 0.33, 2.7]}}, "fermi_level_below_the_valence_band_top_eV": {"300 K": [-0.11, -0.05, 0.02, 0.15], "600 K": [-0.28, -0.16, -0.04, 0.14], "900 K": [-0.47, -0.3, -0.11, 0.11]}, "conductivity_mass_in_electron_masses": {"300 K": [0.99, 0.99, 0.98, 1.0], "600 K": [1.0, 1.0, 1.0, 1.1], "900 K": [1.1, 1.1, 1.1, 1.3]}, "seebeck_mass_in_electron_masses": {"300 K": [2.3, 2.3, 2.4, 2.3], "600 K": [2.3, 2.3, 2.3, 2.0], "900 K": [2.0, 2.0, 2.0, 1.8]}, "highest_power_factor_over_relaxation_time_1e10_W_per_m_K2_s": {"300 K": 17, "600 K": 35, "900 K": 45}, "doping_at_that_power_factor_per_cm3": {"300 K": 3e+20, "600 K": 5e+20, "900 K": 6e+20}, "seebeck_coefficient_at_that_power_factor_microvolt_per_K": {"300 K": 132, "600 K": 166, "900 K": 181}, "gap_of_these_bands_eV": 2.15}, "ground_state": {"method": "r²SCAN+rVV10", "program": "dft", "energy_above_hull_meV_per_atom": 12, "magnetic_order": "none"}, "notes_on_the_results": {"notes": ["The bands have a gap of 2.15 eV, against a gap of 2.15 eV without spin–orbit coupling.", "The sums count the calculated bands' states within 1.2 eV of the band edges, with BoltzTraP2's limit on the Fermi function's argument (fd._FD_XMAX) set to 60. For the second set, our script finds the mean squared velocity at each energy in bins of 0.005 meV, on up to eight randomly shifted k-meshes.", "BoltzTraP2 interpolated the bands from 413 k-points that symmetry leaves distinct, and misses further points near the edges by about 1 meV. The crystal's lattice planes lie up to 13.9 Å apart, so each k-point near a band edge was put on a line of 12 across the zone, at right angles to those planes. As a check, the sums were repeated with lines of half as many, and with a Fourier series that is smoother from one line to the next, each time with other random shifts. That changes the given tables of Seebeck coefficients and conductivities by 3% or less, with a coefficient's size taken as at least 86 μV/K and at most 500.", "The values without an axis are for grains of all orientations side by side. It can conduct under 5% as well along b and along c as it does at best, so the coefficient there is of little use.", "The remaining notes are on the crystal's structure and ground state.", "Learned potentials relaxed some other structures of this formula and put them higher, and DFT didn't calculate them, so one may still be lower."]}, "run_times": {"this_property": ["r²SCAN single point, 2 runs (16 atoms): 11 s (24 k-points) and 29 s (135 k-points) on 4 vCPUs (AMD EPYC).", "r²SCAN single point with band energies (16 atoms, 24 k-points, bands at 44 k-points): 11 s on 16 vCPUs (AMD EPYC).", "r²SCAN single point with band energies (16 atoms, 24 k-points, bands at 4 k-points): 13 s on 4 vCPUs (AMD EPYC).", "r²SCAN+SOC single point with band energies, 3 runs (16 atoms, 24 k-points): from 24 s (bands at 30 k-points) to 67 s (bands at 119 k-points) on 16 vCPUs (AMD EPYC), summing to 2.5 min.", "r²SCAN+SOC single point with band energies (16 atoms, 24 k-points, bands at 193 k-points): 3.7 min on 16 vCPUs (Intel Xeon).", "BoltzTraP2, band interpolation and Boltzmann transport, 3 runs (16 atoms, 17 bands): from 19 s (413 irreducible k-points) to 22 s (338 irreducible k-points) on 4 vCPUs (AMD EPYC), summing to 61 s.", "Together these used 1.8 vCPU-hours."]}}